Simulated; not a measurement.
{"material": "amorphous Sb₁₃Ge₉S₇₈", "family": "infrared chalcogenide glasses", "design": {"base": "S", "second": "Sb", "second_percent": 13, "third": "Ge", "third_percent": 9, "fourth": null, "fourth_percent": 0}, "nominal_atomic_percent": {"Ge": 9.0, "S": 78.0, "Sb": 13.0}, "method": "One cell of this glass, which learned potentials quenched from the melt and DFT then relaxed. One cell's values scatter about the glass's. The melts were cooled under a load, which was chosen to bring six trial glasses near their measured densities. So fast a quench leaves more disorder than a real glass has, and the composition may really crystallise or unmix. VASP then calculated the cells in r²SCAN+rVV10 at one k-point, without spin. A cell counts as relaxed if no force is over 0.15 eV/Å. A learned potential proposes how the ions follow a strain or a field, and directions in which it slides are pinned. That can leave one cell's modulus a fifth too high. The moduli are Voigt's averages, an upper bound. Neighbours are counted within 0.4 Å of the sum of their covalent radii but not across four-membered rings, and their means are over the atoms. The mean bond length averages each kind of bond's median. The formation energy is from the elements' crystals and molecules, whose runs had their own cutoff and k-meshes, with no correction. The electrons' responses are plain r²SCAN's. The spectrum is of independent electrons on a finer mesh, with the empty bands raised by HSE06's shift. Tauc's line is fitted where α is 100,000 to 400,000 per cm. The index is at 1550 nm, from that spectrum alone. The index leaves out the defects' absorption, below the Tauc gap or under 0.25 eV in r²SCAN. A nearly gapless cell's index can be a fifth from the others'.", "check_against_measurements": {"summary": "Against measurements on chalcogenide films and glasses, this method's mean error, and its root-mean-square error in a change, were: density 3% low and 4% (32 cases, and 1 with no value); Young's modulus 14% low and 20% (32 cases); index 7% high and 11% (18 cases); dielectric constant κ 4% high and 24% (8 cases, and 2 with no value); Tauc gap 22% low and 29% (27 cases). Over amorphous materials of all sorts, they were 1% high and 2% for 50 bond lengths, and 1% high and 13% for 53 coordination numbers. Between like materials the Tauc gap did no better than predicting no change. There were too few cases to judge dielectric constant κ. No formation energy or thermal conductivity was compared.", "properties": {"density": {"bar": "met", "least_change_taken_as_resolved": "10%"}, "Young's modulus": {"bar": "missed, with an error in a change of 20%, against a bar of 13% and 44% for predicting no change", "least_change_taken_as_resolved": "22%"}, "refractive index": {"bar": "missed, with an error in a change of 11%, against a bar of 3.5% and 22% for predicting no change", "least_change_taken_as_resolved": "13%"}, "mean bond length": {"bar": "missed, with an error in a change of 2.7% among films, against a bar of 2% and 22% for predicting no change", "least_change_taken_as_resolved": "4%"}, "mean coordination number": {"bar": "missed, with an error in a change of 13% (15% among films), against a bar of 10% and 69% for predicting no change", "least_change_taken_as_resolved": "17%"}}, "failed": {"Tauc gap, between like materials": "an error in a change of 29%, against a bar of 9% and 24% for predicting no change"}}, "atoms_in_the_cell": {"Ge": 9, "S": 76, "Sb": 12}, "density_g_per_cm3": 2.916, "youngs_modulus_gpa": 12.884, "mean_coordination": 2.33, "mean_bond_length_angstrom": 2.261, "formation_energy_ev_per_atom": -0.097, "static_dielectric_constant": 8.117, "refractive_index": 2.347, "tauc_gap_ev": 1.972, "bulk_modulus_gpa": 13.097, "shear_modulus_gpa": 4.822, "electronic_dielectric_constant": 5.441, "hse06_gap_between_levels_at_gamma_ev": 1.989, "failures": [], "structure_from_the_learned_potential": {"cubic_cell_side_angstrom": 13.56, "positions_angstrom": {"Ge": [[13.15, 2.951, 7.946], [7.412, 6.919, 4.805], [11.483, 7.76, 10.848], [0.452, 11.848, 11.608], [12.695, 12.603, 5.056], [5.222, 2.477, 12.627], [8.424, 9.763, 6.306], [5.854, 11.664, 7.54], [8.139, 8.607, 1.614]], "S": [[2.4, 5.97, 9.543], [12.603, 4.985, 3.995], [4.086, 1.243, 11.104], [10.787, 1.515, 9.255], [3.931, 1.99, 5.491], [7.172, 11.524, 5.739], [3.041, 12.884, 3.224], [0.824, 1.678, 11.755], [11.345, 12.632, 6.848], [6.89, 7.763, 0.011], [13.229, 8.794, 9.924], [5.732, 0.127, 8.403], [1.485, 0.04, 12.716], [12.802, 8.649, 2.789], [13.227, 4.197, 9.805], [0.59, 10.985, 5.34], [3.894, 11.575, 12.935], [8.941, 5.388, 12.167], [5.298, 4.661, 12.357], [11.786, 2.178, 13.332], [10.45, 6.721, 9.187], [6.047, 5.144, 4.557], [9.953, 9.338, 4.686], [3.433, 7.904, 4.683], [5.185, 4.11, 8.322], [11.93, 12.331, 10.982], [4.646, 8.645, 11.79], [8.839, 10.731, 1.384], [6.718, 8.441, 3.314], [0.695, 7.468, 1.847], [3.755, 11.045, 7.402], [8.396, 4.397, 8.221], [11.534, 10.632, 7.466], [10.295, 0.937, 12.721], [4.356, 2.245, 1.075], [11.019, 2.525, 7.452], [13.29, 12.435, 1.995], [2.341, 1.428, 8.553], [3.692, 9.886, 4.575], [1.496, 7.475, 5.402], [7.178, 11.577, 10.681], [2.081, 5.015, 13.495], [4.231, 5.413, 7.015], [0.415, 10.246, 13.13], [9.721, 10.121, 8.157], [0.023, 1.066, 4.946], [7.217, 3.976, 3.293], [9.487, 6.075, 4.626], [8.069, 0.825, 1.997], [10.001, 9.101, 11.816], [10.528, 7.585, 5.57], [10.991, 12.564, 12.795], [11.612, 12.264, 3.115], [11.588, 2.447, 1.834], [10.045, 7.417, 1.509], [1.256, 11.625, 9.56], [0.87, 4.158, 6.637], [8.819, 12.627, 10.128], [6.525, 13.002, 1.883], [3.924, 9.651, 13.481], [8.848, 0.703, 3.89], [7.54, 2.458, 10.533], [3.73, 6.926, 8.299], [7.106, 1.359, 12.235], [5.532, 0.951, 4.723], [7.172, 7.943, 6.759], [12.58, 6.556, 12.332], [2.503, 2.391, 10.588], [6.71, 5.276, 9.017], [6.693, 10.253, 9.182], [3.265, 9.145, 10.387], [11.449, 8.911, 1.305], [7.232, 11.654, 0.511], [0.836, 3.85, 1.083], [0.428, 0.914, 8.46], [2.919, 2.837, 3.947]], "Sb": [[3.674, 11.564, 9.93], [0.997, 8.13, 11.912], [7.51, 2.351, 5.158], [12.126, 4.878, 1.591], [10.061, 4.446, 10.181], [8.112, 7.556, 11.409], [1.697, 10.849, 3.118], [1.315, 5.76, 3.582], [1.305, 1.006, 2.839], [4.299, 4.706, 1.079], [8.129, 0.915, 8.618], [0.327, 6.032, 8.209]]}}, "structure_relaxed_by_dft": {"cubic_cell_side_angstrom": 13.736, "positions_angstrom": {"Ge": [[13.212, 2.882, 8.164], [7.374, 6.988, 4.713], [11.77, 7.904, 10.878], [0.367, 12.098, 12.017], [12.778, 12.864, 5.214], [5.291, 2.324, 12.839], [8.591, 9.826, 6.226], [6.019, 11.809, 7.354], [8.378, 8.645, 1.516]], "S": [[2.461, 5.843, 10.168], [13.182, 5.255, 4.054], [4.054, 1.231, 11.251], [10.76, 1.477, 9.389], [3.926, 1.901, 5.542], [7.462, 11.684, 5.64], [2.864, 13.194, 3.173], [0.758, 1.674, 12.033], [11.547, 12.786, 7.091], [7.121, 7.971, 13.547], [13.451, 9.152, 10.089], [5.728, 0.007, 8.319], [1.389, 0.116, 13.111], [13.049, 8.793, 2.687], [13.303, 3.88, 10.178], [0.554, 11.247, 5.409], [4.116, 11.665, 12.918], [9.17, 5.491, 12.171], [5.652, 4.49, 12.628], [11.962, 2.537, 13.533], [10.795, 6.803, 9.207], [5.848, 5.333, 4.61], [10.072, 9.302, 4.603], [3.67, 8.172, 5.69], [5.27, 3.952, 8.869], [11.992, 12.579, 11.406], [4.794, 8.75, 11.726], [9.099, 10.779, 1.33], [6.792, 8.436, 3.098], [0.902, 7.729, 1.841], [3.896, 11.395, 6.626], [8.43, 4.56, 8.299], [11.662, 10.717, 7.471], [10.452, 1.312, 12.956], [4.319, 2.192, 1.078], [11.073, 2.519, 7.62], [13.307, 12.622, 2.142], [2.289, 1.516, 8.713], [4.07, 10.083, 5.053], [1.635, 7.767, 5.554], [7.153, 11.565, 10.53], [2.311, 5.089, 13.524], [4.047, 4.895, 7.507], [0.525, 10.406, 13.417], [9.836, 10.171, 8.106], [13.63, 1.17, 5.107], [6.889, 4.063, 3.357], [9.396, 6.04, 4.456], [7.953, 0.935, 1.945], [10.257, 9.167, 11.907], [10.52, 7.483, 5.441], [11.025, 13.081, 13.148], [11.661, 12.368, 3.313], [11.798, 2.854, 1.861], [10.275, 7.41, 1.523], [1.302, 11.97, 10.009], [0.638, 4.333, 6.992], [8.822, 12.645, 10.132], [6.688, 13.017, 1.889], [3.98, 9.663, 13.364], [8.882, 0.975, 3.771], [7.59, 2.337, 10.732], [3.514, 6.579, 8.556], [7.113, 1.109, 12.318], [5.462, 0.867, 4.631], [7.237, 8.063, 6.658], [12.951, 6.62, 12.254], [2.44, 2.363, 10.819], [6.753, 5.335, 9.179], [6.721, 10.3, 8.942], [3.382, 9.302, 10.328], [11.706, 8.864, 1.156], [7.484, 11.745, 0.503], [1.102, 3.993, 1.043], [0.437, 0.864, 8.546], [2.911, 2.9, 4.071]], "Sb": [[3.713, 11.769, 10.438], [1.095, 8.35, 11.996], [7.342, 2.36, 5.136], [12.697, 5.19, 1.628], [10.187, 4.515, 10.17], [8.358, 7.666, 11.41], [1.452, 11.198, 3.128], [1.676, 6.135, 3.657], [1.199, 1.258, 2.993], [4.445, 4.668, 1.053], [8.192, 0.887, 8.748], [0.298, 5.903, 8.922]]}}, "run_times": ["melt and quench on a learned NEP in LAMMPS, and an anneal on PET-MAD-S 1.6, 6 runs (97 to 103 atoms): 1,165 to 1,526 s each on 4 vCPUs (AMD EPYC).", "r²SCAN+rVV10 relaxation in VASP, 6 runs (97 to 103 atoms): 611 to 2,770 s each on 16 vCPUs (AMD EPYC).", "r²SCAN response to a field in VASP, 3 runs (97 to 103 atoms): 1,322 to 3,259 s each on 16 vCPUs (AMD EPYC, Intel Xeon).", "r²SCAN+rVV10 force constants in VASP, 2 runs (97 atoms): 309 to 866 s each on 16 vCPUs (AMD EPYC).", "r²SCAN+rVV10 elastic constants in VASP, 6 runs (97 to 103 atoms): 946 to 1,692 s each on 16 vCPUs (AMD EPYC, Intel Xeon).", "HSE06 levels in VASP, 4 runs (97 to 103 atoms): 133 to 172 s each on 16 vCPUs (AMD EPYC).", "r²SCAN optical spectrum in VASP, 4 runs (97 to 103 atoms): 382 to 423 s each on 16 vCPUs (AMD EPYC, Intel Xeon).", "r²SCAN response to a field in VASP, with no result: 92 s on 16 vCPUs (AMD EPYC).", "r²SCAN+rVV10 force constants in VASP, with no result: 398 s on 16 vCPUs (AMD EPYC)."]}